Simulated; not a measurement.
{"material": "amorphous Y₀.₇P₀.₃O₁.₁N₀.₄₇ on Si", "family": "amorphous insulators on silicon, germanium and other cubic channels", "design": {"channel": "Si", "host": "Y", "guest": "P", "share": 0.3, "nitrogen": 0.3}, "what": "one periodic stack of amorphous Y₀.₇P₀.₃O₁.₁N₀.₄₇ and Si(001), with two interfaces", "formula": "Y32N26O60P14Si88", "method": "A stack is periodic, with two abrupt interfaces on Si(001), and has no native oxide, interlayer, hydrogen or fixed charge. The insulator has just enough extra anions to take the electrons of the faces' cut bonds. The insulator was melted and quenched between the faces by the learned potential PET-MAD, with every mass set to 25 u, under restraints that keep the channel whole, its back bonds free of anions, the anions apart and the film unpolarised. Then r²SCAN relaxed it for up to about eight steps at one k-point, with the channel's inner planes held, and lined up the two sides by the potentials at their atoms. The insulator's edges are medians over 6 cells of the glass alone, which PET-MAD quenched and r²SCAN relaxed. They are from PBE0 with 1/ε∞ of exact exchange, in one snapshot of PET-MAD's zero-point and 300 K vibrations. The channel's edges are HSE06's at r²SCAN's lattice, with the valence edge raised as spin–orbit coupling raises r²SCAN's. The code is our DFT code, but for the channel's lattice and spin–orbit shift and the glass's ε∞, which are VASP's.", "check_against_measurements": {"summary": "This method failed its check, against internal photoemission from one group on 12 channels and photoemission from seven groups on silicon. Between channels, a change in the insulator's conduction edge over the channel's valence edge was 0.68 eV off (root mean square), where 0.5 was allowed and predicting no change gives 0.70. A change of insulator was 0.69 eV off for electrons, against 0.64, and 0.87 for holes, against 0.92. Without silica, both were about twice as far off as predicting no change. Against internal photoemission, the conduction edges of insulators other than silica lay 0.5 eV too low on silicon, on average, and 0.5 eV too high on germanium. Barriers for holes were 0.7 eV too high on average, and Al₂O₃'s and HfO₂'s on silicon 0.9 to 2.3 eV too high. Nine of the alloy channels weren't compared, SiGe among them. The channel's gap, which the barrier for electrons subtracts, is unchecked, as are the density, the permittivity and the bonds.", "properties": {}}, "caveats": ["The potential feels no long-range field, and it sets where the ions near the interface end up, and so the interface's dipole. Melting eight pairs again in r²SCAN moved their mean barriers by up to 0.7 eV, and the standard errors leave that out.", "A stack has a gap if r²SCAN gives it over 0.3 eV at its one k-point. The others are averaged in, and the mean is unsound if they are the majority.", "By our own rule, a cell is partly crystallised if its cations' strongest Bragg peak is over half a perfect crystal's. Glassy ones have 0.15 to 0.4 of it, and some lie between.", "The hybrid's gaps of these glasses can miss those of real films by about 2 eV either way. Silica's is 9.9 eV against a measured 8.9 (Afanas'ev and Stesmans, 2000)."], "against_photoemission": "This very pair wasn't compared. In the check's Y₂O₃ on Si, the insulator's conduction edge over the channel's valence edge is 0.13 eV below the median of 2 series of measurements (whose values span 0.4 eV), and the barrier for holes is 0.14 eV below the median of 2 series of measurements (whose values span 0.8 eV). Nitrogen moves the valence edge, and this design may miss by another amount.", "this_stack": {"electron_barrier_ev": null, "hole_barrier_ev": null, "r2scan_gap_at_one_k_point_ev": 0.063}, "mean_of_all_stacks": {"electron_barrier_ev": null, "hole_barrier_ev": null, "percent_with_a_gap": 30.0}, "partly_crystallised": false, "strongest_bragg_peak_of_the_cations": 0.199, "mean_atom_of_the_channel_faces": {"bonds_to_insulator_anions": 2.0, "bonds_to_insulator_cations": 0.062, "bonds_along_the_face": 0.0, "share_with_under_four_bonds": 0.0}, "largest_force_left_ev_angstrom": 0.29, "quench_ps": 14.1, "structure_from_learned_potential": {"lattice_angstrom": [[10.88, 0.0, 0.0], [0.0, 10.88, 0.0], [0.0, 0.0, 31.329]], "sites_fractional": [["Si", 0.9708, 0.9958, 0.4371], ["Si", 0.2944, 0.2618, 0.4378], ["Si", 0.0312, 0.5177, 0.4453], ["Si", 0.2347, 0.7324, 0.4438], ["Si", 0.5363, 0.0166, 0.4358], ["Si", 0.7168, 0.2472, 0.4352], ["Si", 0.4906, 0.4926, 0.4334], ["Si", 0.7813, 0.7715, 0.4337], ["Si", 0.1339, 0.3733, 0.3984], ["Si", 0.3836, 0.1159, 0.3921], ["Si", 0.1246, 0.8781, 0.3969], ["Si", 0.3689, 0.6299, 0.3935], ["Si", 0.6222, 0.3827, 0.388], ["Si", 0.8662, 0.134, 0.3925], ["Si", 0.6352, 0.8747, 0.3907], ["Si", 0.8895, 0.6204, 0.3947], ["Si", 0.0041, 0.2537, 0.3509], ["Si", 0.248, 0.9977, 0.3497], ["Si", 0.0047, 0.7526, 0.3497], ["Si", 0.2493, 0.4992, 0.3496], ["Si", 0.4996, 0.2495, 0.347], ["Si", 0.7526, 0.0043, 0.3467], ["Si", 0.4994, 0.7505, 0.3492], ["Si", 0.7564, 0.5052, 0.3483], ["Si", 0.125, 0.125, 0.3039], ["Si", 0.375, 0.375, 0.3039], ["Si", 0.125, 0.625, 0.3039], ["Si", 0.375, 0.875, 0.3039], ["Si", 0.625, 0.125, 0.3039], ["Si", 0.875, 0.375, 0.3039], ["Si", 0.625, 0.625, 0.3039], ["Si", 0.875, 0.875, 0.3039], ["Si", 0.0, 0.0, 0.2605], ["Si", 0.25, 0.25, 0.2605], ["Si", 0.0, 0.5, 0.2605], ["Si", 0.25, 0.75, 0.2605], ["Si", 0.5, 0.0, 0.2605], ["Si", 0.75, 0.25, 0.2605], ["Si", 0.5, 0.5, 0.2605], ["Si", 0.75, 0.75, 0.2605], ["Si", 0.125, 0.375, 0.217], ["Si", 0.375, 0.125, 0.217], ["Si", 0.125, 0.875, 0.217], ["Si", 0.375, 0.625, 0.217], ["Si", 0.625, 0.375, 0.217], ["Si", 0.875, 0.125, 0.217], ["Si", 0.625, 0.875, 0.217], ["Si", 0.875, 0.625, 0.217], ["Si", 0.0, 0.25, 0.1736], ["Si", 0.25, 0.0, 0.1736], ["Si", 0.0, 0.75, 0.1736], ["Si", 0.25, 0.5, 0.1736], ["Si", 0.5, 0.25, 0.1736], ["Si", 0.75, 0.0, 0.1736], ["Si", 0.5, 0.75, 0.1736], ["Si", 0.75, 0.5, 0.1736], ["Si", 0.125, 0.125, 0.1302], ["Si", 0.375, 0.375, 0.1302], ["Si", 0.125, 0.625, 0.1302], ["Si", 0.375, 0.875, 0.1302], ["Si", 0.625, 0.125, 0.1302], ["Si", 0.875, 0.375, 0.1302], ["Si", 0.625, 0.625, 0.1302], ["Si", 0.875, 0.875, 0.1302], ["Si", 0.9985, 0.0029, 0.0842], ["Si", 0.2492, 0.2513, 0.0853], ["Si", 0.0023, 0.5038, 0.0883], ["Si", 0.2459, 0.7504, 0.0828], ["Si", 0.4982, 0.0026, 0.0872], ["Si", 0.7544, 0.2437, 0.0854], ["Si", 0.4971, 0.5089, 0.0886], ["Si", 0.7416, 0.755, 0.0865], ["Si", 0.1408, 0.3985, 0.0436], ["Si", 0.3775, 0.1244, 0.0423], ["Si", 0.1121, 0.8746, 0.0381], ["Si", 0.3889, 0.6341, 0.0401], ["Si", 0.6246, 0.3818, 0.0503], ["Si", 0.8837, 0.1289, 0.0357], ["Si", 0.6186, 0.8834, 0.0412], ["Si", 0.8748, 0.6302, 0.048], ["Si", 0.9932, 0.3067, 0.0009], ["Si", 0.2568, 0.9918, 0.9983], ["Si", 0.9581, 0.7604, 0.995], ["Si", 0.3006, 0.4887, 0.9944], ["Si", 0.4897, 0.2813, 0.0057], ["Si", 0.7669, 0.9719, 0.9955], ["Si", 0.4751, 0.7895, 0.9908], ["Si", 0.7625, 0.4898, 0.0074], ["N", 0.2352, 0.9171, 0.6528], ["O", 0.4378, 0.3839, 0.8759], ["N", 0.2977, 0.2114, 0.4924], ["O", 0.3708, 0.845, 0.8554], ["P", 0.1299, 0.0429, 0.914], ["O", 0.5516, 0.5556, 0.4754], ["O", 0.2614, 0.1508, 0.7147], ["O", 0.6864, 0.396, 0.6988], ["N", 0.683, 0.8451, 0.563], ["O", 0.7152, 0.4146, 0.8482], ["O", 0.6881, 0.0285, 0.9528], ["Y", 0.7202, 0.7442, 0.801], ["Y", 0.7067, 0.4673, 0.7747], ["O", 0.9931, 0.0499, 0.9251], ["Y", 0.4385, 0.2054, 0.7669], ["N", 0.6182, 0.6122, 0.5564], ["P", 0.387, 0.3387, 0.5053], ["Y", 0.7643, 0.5217, 0.5079], ["N", 0.1743, 0.7139, 0.7883], ["P", 0.6173, 0.1443, 0.9332], ["O", 0.5349, 0.0748, 0.6055], ["Y", 0.5383, 0.9332, 0.872], ["O", 0.5691, 0.3636, 0.6292], ["N", 0.2422, 0.1056, 0.7947], ["P", 0.7948, 0.5206, 0.8691], ["O", 0.6035, 0.2345, 0.9719], ["O", 0.7182, 0.1996, 0.9034], ["O", 0.7226, 0.7183, 0.4775], ["O", 0.0024, 0.0984, 0.6669], ["O", 0.6983, 0.5586, 0.9691], ["O", 0.2442, 0.199, 0.6319], ["O", 0.3222, 0.3338, 0.8081], ["O", 0.8291, 0.3932, 0.57], ["O", 0.6818, 0.802, 0.8666], ["N", 0.2995, 0.7911, 0.4901], ["N", 0.5789, 0.6242, 0.7628], ["O", 0.8329, 0.5896, 0.8263], ["Y", 0.0202, 0.5567, 0.7414], ["Y", 0.106, 0.2792, 0.8189], ["Y", 0.7244, 0.22, 0.8277], ["O", 0.0577, 0.1952, 0.5646], ["Y", 0.9362, 0.861, 0.7296], ["O", 0.1474, 0.6542, 0.8708], ["O", 0.8915, 0.3969, 0.758], ["P", 0.1701, 0.1058, 0.7506], ["N", 0.5101, 0.7676, 0.9389], ["N", 0.6164, 0.0427, 0.8131], ["O", 0.0568, 0.3181, 0.9529], ["N", 0.4073, 0.3698, 0.4534], ["Y", 0.3278, 0.2427, 0.9189], ["Y", 0.1183, 0.0241, 0.6035], ["N", 0.2769, 0.6726, 0.661], ["O", 0.7842, 0.1143, 0.5425], ["N", 0.8376, 0.8451, 0.9765], ["O", 0.0, 0.4112, 0.674], ["Y", 0.231, 0.2737, 0.5681], ["Y", 0.0772, 0.5208, 0.9205], ["Y", 0.1958, 0.3447, 0.684], ["P", 0.556, 0.3994, 0.6775], ["P", 0.2485, 0.5953, 0.6195], ["P", 0.7111, 0.0025, 0.7764], ["Y", 0.6647, 0.9366, 0.6265], ["N", 0.0092, 0.0623, 0.4839], ["O", 0.3404, 0.8678, 0.9834], ["O", 0.9267, 0.2198, 0.8414], ["P", 0.7236, 0.7041, 0.5754], ["O", 0.0065, 0.6707, 0.9572], ["N", 0.8422, 0.6789, 0.7379], ["N", 0.0705, 0.7528, 0.6922], ["O", 0.8724, 0.8824, 0.4541], ["O", 0.2924, 0.0563, 0.5611], ["P", 0.1797, 0.6099, 0.8236], ["O", 0.0922, 0.5004, 0.8114], ["O", 0.912, 0.4467, 0.8885], ["N", 0.7765, 0.1472, 0.6452], ["N", 0.3779, 0.3593, 0.9793], ["N", 0.324, 0.5608, 0.8282], ["P", 0.1906, 0.7898, 0.6698], ["Y", 0.8764, 0.9277, 0.5337], ["Y", 0.6658, 0.6775, 0.7008], ["O", 0.8658, 0.3863, 0.9911], ["O", 0.325, 0.6458, 0.5812], ["O", 0.407, 0.8375, 0.7446], ["Y", 0.3764, 0.0723, 0.6555], ["O", 0.2557, 0.5685, 0.9525], ["Y", 0.8781, 0.2676, 0.7084], ["O", 0.8266, 0.9253, 0.7915], ["O", 0.9646, 0.4535, 0.4869], ["N", 0.22, 0.0703, 0.9536], ["O", 0.6219, 0.1352, 0.4501], ["Y", 0.7129, 0.7165, 0.9285], ["O", 0.4624, 0.3099, 0.6985], ["O", 0.1125, 0.5965, 0.6017], ["O", 0.0709, 0.2133, 0.7484], ["O", 0.2232, 0.4849, 0.7292], ["O", 0.5369, 0.8575, 0.6773], ["N", 0.3112, 0.4396, 0.5312], ["Y", 0.369, 0.6204, 0.752], ["O", 0.5111, 0.5332, 0.6784], ["Y", 0.4686, 0.4842, 0.5783], ["N", 0.4981, 0.2941, 0.5382], ["Y", 0.4795, 0.087, 0.5375], ["O", 0.5957, 0.3039, 0.7837], ["Y", 0.6996, 0.2429, 0.5884], ["O", 0.1082, 0.9794, 0.746], ["N", 0.6466, 0.8941, 0.7464], ["Y", 0.9138, 0.5336, 0.6119], ["Y", 0.2012, 0.9908, 0.5007], ["O", 0.9127, 0.9787, 0.6055], ["N", 0.8588, 0.6634, 0.5579], ["O", 0.2843, 0.4567, 0.6254], ["O", 0.7696, 0.1175, 0.7545], ["P", 0.5137, 0.9076, 0.7242], ["Y", 0.3057, 0.7539, 0.9133], ["O", 0.1623, 0.9205, 0.8907], ["Y", 0.1637, 0.6847, 0.5319], ["N", 0.4943, 0.1097, 0.9113], ["P", 0.3345, 0.4225, 0.8467], ["O", 0.7344, 0.69, 0.6273], ["O", 0.759, 0.3207, 0.4777], ["Y", 0.9201, 0.2328, 0.908], ["O", 0.2144, 0.3901, 0.8753], ["N", 0.1238, 0.6328, 0.4627], ["O", 0.506, 0.9553, 0.4829], ["O", 0.1572, 0.1551, 0.8833], ["Y", 0.2192, 0.9037, 0.8167], ["O", 0.8297, 0.9385, 0.6759], ["P", 0.8816, 0.0489, 0.6484], ["O", 0.0885, 0.8812, 0.5469], ["Y", 0.9269, 0.2397, 0.5141], ["Y", 0.5323, 0.7464, 0.5039], ["O", 0.4816, 0.0453, 0.7188]]}, "structure_after_r2scan": {"lattice_angstrom": [[10.88, 0.0, 0.0], [0.0, 10.88, 0.0], [0.0, 0.0, 31.329]], "sites_fractional": [["Si", 0.9765, 0.9912, 0.4344], ["Si", 0.2941, 0.2641, 0.4392], ["Si", 0.0255, 0.5095, 0.4439], ["Si", 0.2404, 0.7155, 0.4438], ["Si", 0.5279, 0.0111, 0.4352], ["Si", 0.7151, 0.2366, 0.4332], ["Si", 0.4965, 0.4879, 0.4317], ["Si", 0.7757, 0.775, 0.4346], ["Si", 0.1324, 0.368, 0.3977], ["Si", 0.3783, 0.1162, 0.3926], ["Si", 0.1277, 0.8708, 0.3946], ["Si", 0.373, 0.6234, 0.391], ["Si", 0.6231, 0.3748, 0.3859], ["Si", 0.8677, 0.1293, 0.3907], ["Si", 0.6307, 0.8727, 0.3901], ["Si", 0.8817, 0.6172, 0.3961], ["Si", 0.003, 0.2518, 0.35], ["Si", 0.2475, 0.9965, 0.3492], ["Si", 0.0007, 0.7474, 0.3503], ["Si", 0.2468, 0.4956, 0.3493], ["Si", 0.4961, 0.2453, 0.3469], ["Si", 0.7499, 0.0017, 0.3467], ["Si", 0.4991, 0.7492, 0.3483], ["Si", 0.7545, 0.5035, 0.3481], ["Si", 0.125, 0.125, 0.3039], ["Si", 0.375, 0.375, 0.3039], ["Si", 0.125, 0.625, 0.3039], ["Si", 0.375, 0.875, 0.3039], ["Si", 0.625, 0.125, 0.3039], ["Si", 0.875, 0.375, 0.3039], ["Si", 0.625, 0.625, 0.3039], ["Si", 0.875, 0.875, 0.3039], ["Si", 0.0, 0.0, 0.2605], ["Si", 0.25, 0.25, 0.2605], ["Si", 0.0, 0.5, 0.2605], ["Si", 0.25, 0.75, 0.2605], ["Si", 0.5, 0.0, 0.2605], ["Si", 0.75, 0.25, 0.2605], ["Si", 0.5, 0.5, 0.2605], ["Si", 0.75, 0.75, 0.2605], ["Si", 0.125, 0.375, 0.217], ["Si", 0.375, 0.125, 0.217], ["Si", 0.125, 0.875, 0.217], ["Si", 0.375, 0.625, 0.217], ["Si", 0.625, 0.375, 0.217], ["Si", 0.875, 0.125, 0.217], ["Si", 0.625, 0.875, 0.217], ["Si", 0.875, 0.625, 0.217], ["Si", 0.0, 0.25, 0.1736], ["Si", 0.25, 0.0, 0.1736], ["Si", 0.0, 0.75, 0.1736], ["Si", 0.25, 0.5, 0.1736], ["Si", 0.5, 0.25, 0.1736], ["Si", 0.75, 0.0, 0.1736], ["Si", 0.5, 0.75, 0.1736], ["Si", 0.75, 0.5, 0.1736], ["Si", 0.125, 0.125, 0.1302], ["Si", 0.375, 0.375, 0.1302], ["Si", 0.125, 0.625, 0.1302], ["Si", 0.375, 0.875, 0.1302], ["Si", 0.625, 0.125, 0.1302], ["Si", 0.875, 0.375, 0.1302], ["Si", 0.625, 0.625, 0.1302], ["Si", 0.875, 0.875, 0.1302], ["Si", 0.9981, 0.0014, 0.0835], ["Si", 0.2476, 0.2512, 0.0859], ["Si", 0.0024, 0.5032, 0.088], ["Si", 0.2466, 0.749, 0.0825], ["Si", 0.4981, 0.0011, 0.087], ["Si", 0.7536, 0.2432, 0.0852], ["Si", 0.4984, 0.5074, 0.0883], ["Si", 0.7428, 0.753, 0.0868], ["Si", 0.1389, 0.3951, 0.043], ["Si", 0.3699, 0.1193, 0.0432], ["Si", 0.1108, 0.8708, 0.0373], ["Si", 0.3882, 0.6298, 0.0395], ["Si", 0.6223, 0.3782, 0.0491], ["Si", 0.8803, 0.1258, 0.0347], ["Si", 0.6172, 0.8779, 0.0415], ["Si", 0.872, 0.6258, 0.0473], ["Si", 0.9918, 0.3014, 0.0007], ["Si", 0.2577, 0.9846, 0.9969], ["Si", 0.9577, 0.7538, 0.9943], ["Si", 0.2983, 0.4819, 0.9944], ["Si", 0.4799, 0.2736, 0.0076], ["Si", 0.7647, 0.9637, 0.996], ["Si", 0.4769, 0.7819, 0.9905], ["Si", 0.761, 0.485, 0.0058], ["N", 0.2223, 0.9026, 0.6504], ["O", 0.443, 0.3576, 0.8692], ["N", 0.295, 0.2187, 0.4934], ["O", 0.3706, 0.83, 0.8548], ["P", 0.1295, 0.0304, 0.9125], ["O", 0.5738, 0.5577, 0.4685], ["O", 0.246, 0.1363, 0.7135], ["O", 0.6784, 0.371, 0.6981], ["N", 0.668, 0.8135, 0.5705], ["O", 0.7088, 0.412, 0.8503], ["O", 0.6785, 0.0112, 0.9531], ["Y", 0.7174, 0.7282, 0.7982], ["Y", 0.7035, 0.4444, 0.7748], ["O", 0.9955, 0.0335, 0.927], ["Y", 0.4377, 0.1817, 0.7666], ["N", 0.6067, 0.5871, 0.5546], ["P", 0.3818, 0.3441, 0.5067], ["Y", 0.7608, 0.5005, 0.5086], ["N", 0.1691, 0.6918, 0.7885], ["P", 0.6199, 0.1339, 0.9353], ["O", 0.5032, 0.0606, 0.6014], ["Y", 0.5381, 0.9185, 0.8706], ["O", 0.5664, 0.3287, 0.6284], ["N", 0.2309, 0.0886, 0.7939], ["P", 0.8013, 0.5122, 0.8677], ["O", 0.5858, 0.2109, 0.9752], ["O", 0.7318, 0.2015, 0.9154], ["O", 0.7212, 0.748, 0.4821], ["O", 0.9681, 0.0583, 0.6687], ["O", 0.6981, 0.5505, 0.9663], ["O", 0.2229, 0.184, 0.6296], ["O", 0.3141, 0.3146, 0.8039], ["O", 0.8145, 0.3703, 0.5653], ["O", 0.6823, 0.7918, 0.8644], ["N", 0.3073, 0.7625, 0.4906], ["N", 0.5729, 0.599, 0.7591], ["O", 0.8365, 0.572, 0.8226], ["Y", 0.0113, 0.5647, 0.7478], ["Y", 0.0897, 0.2652, 0.8176], ["Y", 0.6795, 0.2122, 0.8428], ["O", 0.0424, 0.1891, 0.5648], ["Y", 0.9163, 0.8676, 0.7249], ["O", 0.1544, 0.6368, 0.8715], ["O", 0.889, 0.3906, 0.7505], ["P", 0.1581, 0.09, 0.7503], ["N", 0.5106, 0.7627, 0.9379], ["N", 0.5997, 0.0387, 0.8085], ["O", 0.0579, 0.3096, 0.9528], ["N", 0.405, 0.3759, 0.4542], ["Y", 0.3293, 0.2339, 0.9176], ["Y", 0.1055, 0.0129, 0.6016], ["N", 0.2609, 0.6573, 0.664], ["O", 0.7776, 0.0835, 0.5369], ["N", 0.8369, 0.8387, 0.9765], ["O", 0.9787, 0.3695, 0.6619], ["Y", 0.2123, 0.2721, 0.568], ["Y", 0.0761, 0.5106, 0.922], ["Y", 0.1685, 0.326, 0.6845], ["P", 0.5505, 0.3711, 0.6758], ["P", 0.2356, 0.5794, 0.6225], ["P", 0.6938, 0.9907, 0.7727], ["Y", 0.6236, 0.9235, 0.6275], ["N", 0.0265, 0.0574, 0.4788], ["O", 0.3428, 0.861, 0.9838], ["O", 0.9, 0.2088, 0.8403], ["P", 0.7123, 0.6713, 0.5778], ["O", 0.0057, 0.6664, 0.9557], ["N", 0.8342, 0.6806, 0.7375], ["N", 0.0591, 0.7454, 0.6957], ["O", 0.879, 0.8796, 0.4497], ["O", 0.2673, 0.0416, 0.557], ["P", 0.1803, 0.5898, 0.8245], ["O", 0.0887, 0.4823, 0.8138], ["O", 0.9161, 0.4353, 0.8862], ["N", 0.751, 0.107, 0.6366], ["N", 0.3746, 0.3522, 0.978], ["N", 0.3236, 0.5391, 0.8253], ["P", 0.1766, 0.7785, 0.671], ["Y", 0.8561, 0.8761, 0.5349], ["Y", 0.6624, 0.6591, 0.6994], ["O", 0.8689, 0.3865, 0.9903], ["O", 0.3187, 0.6309, 0.586], ["O", 0.3872, 0.8175, 0.747], ["Y", 0.3555, 0.0641, 0.6562], ["O", 0.255, 0.562, 0.9523], ["Y", 0.8602, 0.2458, 0.7066], ["O", 0.8098, 0.9187, 0.7894], ["O", 0.9624, 0.4478, 0.4861], ["N", 0.2294, 0.0573, 0.9497], ["O", 0.6179, 0.1277, 0.4472], ["Y", 0.7141, 0.7101, 0.9271], ["O", 0.4577, 0.2837, 0.6979], ["O", 0.1027, 0.5797, 0.6021], ["O", 0.0569, 0.196, 0.7477], ["O", 0.1994, 0.47, 0.7272], ["O", 0.5168, 0.8226, 0.6791], ["N", 0.3037, 0.4453, 0.5319], ["Y", 0.3583, 0.5983, 0.7502], ["O", 0.504, 0.5042, 0.6717], ["Y", 0.4639, 0.4705, 0.5856], ["N", 0.4904, 0.2935, 0.5388], ["Y", 0.4506, 0.086, 0.5347], ["O", 0.5887, 0.288, 0.7865], ["Y", 0.6868, 0.2184, 0.5816], ["O", 0.0971, 0.9638, 0.7448], ["N", 0.6271, 0.8734, 0.747], ["Y", 0.9034, 0.5002, 0.6113], ["Y", 0.1923, 0.953, 0.4999], ["O", 0.9121, 0.9533, 0.6006], ["N", 0.8469, 0.6449, 0.5568], ["O", 0.2686, 0.4397, 0.6277], ["O", 0.7485, 0.0891, 0.7421], ["P", 0.4951, 0.8816, 0.7246], ["Y", 0.3052, 0.7462, 0.914], ["O", 0.1605, 0.9115, 0.8874], ["Y", 0.1706, 0.6456, 0.5313], ["N", 0.5147, 0.1137, 0.902], ["P", 0.3339, 0.4001, 0.8429], ["O", 0.7278, 0.6283, 0.6268], ["O", 0.7591, 0.3059, 0.476], ["Y", 0.9293, 0.2176, 0.9068], ["O", 0.2198, 0.3717, 0.8741], ["N", 0.1254, 0.6195, 0.4587], ["O", 0.4897, 0.9524, 0.4817], ["O", 0.1441, 0.1474, 0.8826], ["Y", 0.2223, 0.883, 0.8131], ["O", 0.8016, 0.8946, 0.6657], ["P", 0.8572, 0.0118, 0.6425], ["O", 0.0766, 0.8436, 0.5412], ["Y", 0.9193, 0.2089, 0.512], ["Y", 0.527, 0.7328, 0.5063], ["O", 0.4634, 0.0188, 0.7164]]}, "definitions": "The barrier for holes is the channel's valence edge less the insulator's, and that for electrons is the insulator's conduction edge less the channel's. By our own rule, the glass's valence edge passes over one filled level for every 20 anions, which in oxides usually puts it 0.2 to 0.7 eV under the highest, and with nitrogen can put it further. Its conduction edge passes over up to as many empty levels that are spread over fewer than ten atoms.", "notes_on_the_results": {"why_null": "Most of this design's stacks have no gap, so charge can cross their interfaces and pin the line-up. The mean barriers are left null, as are those of each stack with no gap."}, "run_times": ["r²SCAN and HSE06 on the channel's crystal in our DFT code (8 atoms): 26 s on 16 vCPUs (Intel Xeon).", "melt, quench and vibrations of the glass with PET-MAD, 6 runs (103 atoms): 1,286 to 2,387 s each on 4 vCPUs (AMD EPYC, Intel Xeon).", "r²SCAN relaxation of the glass in our DFT code, 6 runs (103 atoms): 112 to 342 s each on 16 vCPUs (AMD EPYC, Intel Xeon).", "levels of the glass in our DFT code, once with HSE06 and twice with dielectric-dependent PBE0, 6 runs (103 atoms): 266 to 451 s each on 16 vCPUs (AMD EPYC, Intel Xeon).", "melt and quench of the insulator on the channel with PET-MAD, 10 runs (220 atoms): 502 to 1,107 s each on 16 vCPUs (AMD EPYC, Intel Xeon).", "r²SCAN relaxation of the stack in our DFT code, 10 runs (220 atoms): 99 to 355 s each on 16 vCPUs (AMD EPYC, Intel Xeon)."]}